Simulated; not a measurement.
{"formula": "NbPd2Zn3", "space_group": "P4/mmm", "property": "electric field gradients and quadrupole couplings", "method": {"name": "r²SCAN", "program": "our DFT code", "known_error": "In our tests on 74 crystals, 83 quadrupole couplings of various elements lay typically 10% from the measured ones, and within 25% four times in five, though small ones can be far off."}, "notes": ["The gradients are for atoms at rest. Vzz is the tensor's principal value of largest size. A coupling is the size of eQVzz/h, for the isotope's tabulated quadrupole moment Q (Stone, IAEA, INDC(NDS)-0833, 2021). A site's number counts its element's sites in the structure's order.", "The gradient at Pd is what is left of large parts that cancel. In our repeats of gradients over 0.3 × 10²¹ V/m² that passed our other checks, our DFT code's and VASP's sizes differed by over a quarter at 3 of 36 sites of Pd and 12 of 55 of Pt."], "caution": "Some of these results are doubtful; see the notes after them.", "values": {"sites": {"Nb": {"Vzz_1e21_V_per_m2": 6.92, "asymmetry": 0.0, "Vzz_axis": "along c", "isotope": "93Nb", "quadrupole_coupling_size_MHz": 53.5, "highest_NQR_line_MHz": 8.92}, "Pd": {"Vzz_1e21_V_per_m2": 2.98, "asymmetry": 0.0, "isotope": "105Pd", "quadrupole_coupling_size_MHz": 47.6, "highest_NQR_line_MHz": 14.3}, "Zn1": {"Vzz_1e21_V_per_m2": -1.12, "asymmetry": 0.0, "isotope": "67Zn", "quadrupole_coupling_size_MHz": 3.3, "highest_NQR_line_MHz": 0.991}, "Zn2": {"Vzz_1e21_V_per_m2": -2.67, "asymmetry": 0.0, "isotope": "67Zn", "quadrupole_coupling_size_MHz": 7.86, "highest_NQR_line_MHz": 2.36}}}, "structure": {"cell": {"a": 2.898, "c": 10.431}, "sites": [["Nb", "1a", 0, 0, 0], ["Pd", "2g", 0, 0, 0.3433], ["Zn", "1d", 0.5, 0.5, 0.5], ["Zn", "2h", 0.5, 0.5, 0.1847]], "relaxed_in": "r²SCAN", "starting_structure": "a calculated one from the Alexandria database"}, "ground_state": {"method": "r²SCAN", "program": "our DFT code", "energy_above_hull_meV_per_atom": 50, "magnetic_order": "none"}, "notes_on_the_results": {"notes": ["By Löwdin's projections, Nb's d orbitals hold 4.79 electrons, and dxy + dx²−y² − (dxz + dyz)/2 − dz² is +0.11, with z along the axis of Vzz. These counts move charge from anions to cations, so they compare only between sites with like neighbours, and to about 0.03 electron. A positive imbalance makes Vzz more positive, but uneven p orbitals, which aren't counted, often outweigh it.", "At Pd, Zn1 and Zn2, a coarser mesh of k-points may change the gradient by up to a quarter, or by 0.04 × 10²¹ V/m² where it is small."]}, "run_times": {"this_property": ["Our DFT code, r²SCAN single point with electric field gradients (6 atoms, 4,410 k-points): 11 s on 16 vCPUs (AMD EPYC).", "Our DFT code, r²SCAN single point with electric field gradients (6 atoms, 2,048 k-points): 20 s on 4 vCPUs (AMD EPYC).", "Our DFT code, r²SCAN single point (6 atoms, 972 k-points): 17 s on 4 vCPUs (AMD EPYC).", "Together these used 5.4 vCPU-minutes."]}}